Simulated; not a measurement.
{"formula": "FeAl2F9", "space_group": "P-3m1", "property": "surface energy and band edges", "of": {"face": "(0 1 -1 1)", "termination": "half a plane of F, with FeAl2F6 at 1.90 Å beneath it as cut"}, "method": {"name": "r²SCAN+U (U = 2.5 eV on Fe) on a slab, with HSE06 for the band edges that are marked so", "program": "dft", "known_error": "Magnets with a gap are untested, and on ten faces of other crystals ionisation energies were on average 0.8 eV too low in r²SCAN and 0.4 eV off in HSE06, and up to 1.7 and 1.1 too low. No slab in those tests had a U."}, "notes": ["The slab was started in the crystal's magnetic order, and no other was tried at the face.", "The band edges are the crystal's own, and leave out the face's states in the gap.", "The moments are sizes, for each element's outermost atoms, however deep those lie. Each is within a sphere whose radius is about 0.4 of its atom's shortest bond, so a change in that bond at the face changes the value by that alone.", "The cut leaves half of one plane on each side, and a face that ends in a whole plane can have very different values.", "The cut breaks 7.4 Al–F (1.80 to 1.81 Å) bonds per nm², for the two new faces together.", "With a U, the d or f electrons at a face may have several states, and no other was sought.", "The slab is bare and stoichiometric. A learned potential (PET-OMat) chose its cut and starting positions, from which r²SCAN+U relaxed it, with its middle held. A reconstruction may have been missed.", "The remaining notes are on the crystal's structure and ground state.", "In our tests on five chlorides and bromides, the gap in r²SCAN with a U was up to 1.5 eV too narrow. We have tested no fluoride, whose gap may be several eV too narrow.", "r²SCAN+U can choose the wrong magnetic order, or give one to a crystal that really has none."], "caution": "Some of these results are doubtful; see the notes after them.", "values": {"surface_energy_J_per_m2": 0.85, "ionisation_energy_eV": 11.32, "electron_affinity_eV": 7.07, "ionisation_energy_hse06_eV": 12.4, "electron_affinity_hse06_eV": 6.73, "gap_at_face_eV": 2.28, "filled_surface_states_above_valence_top_eV": 1.96, "tensile_surface_stress_averaged_over_directions_N_per_m": 0.9, "outer_atoms_move_out_from_slab_middle_A": {"F": {"least": -0.08, "greatest": 0.04}}, "moment_within_spheres_of_topmost_atoms_μB": {"Fe": 3.89}, "their_moment_within_spheres_in_the_crystal_μB": {"Fe": 4.13}}, "structure": {"cell": {"a": 5.204, "c": 6.405}, "sites": [["Fe", "1a", 0, 0, 0], ["Al", "2d", "1/3", "2/3", 0.3423], ["F", "3f", 0.5, 0, 0.5], ["F", "6i", 0.1721, 0.8279, 0.1773]], "relaxed_in": "r²SCAN+U (U = 2.5 eV on Fe)", "starting_structure": "a calculated one, made by putting other elements into a structure from the Materials Project or the Crystallography Open Database and relaxing it with the learned potential PET-OMat", "slab": {"atoms": 144, "thickness_A": 22.1, "surface_cell": {"a": 8.25, "b": 10.41, "gamma": 71.6}}}, "ground_state": {"method": "r²SCAN+U", "program": "dft", "energy_above_hull_meV_per_atom": 25, "magnetic_order": "antiferromagnetic"}, "notes_on_the_results": {"notes": ["The surface stress isn't converged with thickness: a thinner slab gives 1.8 N/m.", "Another cut of this face, which the learned potential puts about as low or lower, wasn't calculated to the end or failed a check."]}, "run_times": {"this_property": ["The learned potential PET-OMat, first guess at the structure, which DFT may not use (24 atoms): 13 s on 4 vCPUs (AMD EPYC).", "The learned potential PET-OMat, screening and relaxations of candidate slabs, 4 runs: from 5.3 min (at most 96 atoms, 1 face) to 15 min (at most 96 atoms, 9 faces) on 16 vCPUs, summing to 36 min.", "r²SCAN+U relaxation in a fixed cell, 7 runs (spin-polarised, cell with vacuum): from 33 s (48 atoms, 8 k-points, 6 steps) to 4.0 min (96 atoms, 8 k-points, 8 steps) on 16 vCPUs, summing to 13 min.", "r²SCAN+U single point, 14 runs (spin-polarised): from 6 s (24 atoms, 48 k-points) to 2.3 min (120 atoms, 9 k-points, cell with vacuum) on 16 vCPUs, summing to 13 min.", "r²SCAN+U single point with band energies, 4 runs (spin-polarised): from 7 s (24 atoms, 36 k-points, bands at 1 k-point) to 13 min (144 atoms, 6 k-points, bands at 17 k-points, cell with vacuum) on 16 vCPUs, summing to 19 min.", "r²SCAN+U single point with band energies (24 atoms, 24 k-points, bands at 1 k-point, spin-polarised): 12 s on 4 vCPUs (Intel Xeon).", "HSE06 single point with band energies (24 atoms, 24 k-points, bands at 2 k-points, spin-polarised): 30 s on 16 vCPUs (AMD EPYC).", "HSE06 single point, 3 runs (spin-polarised, cell with vacuum): from 3.2 min (48 atoms, 6 k-points) to 4.5 min (72 atoms, 4 k-points) on 16 vCPUs, summing to 12 min.", "Together these used 25 vCPU-hours.", "These runs were for 4 cuts of its faces together."]}}